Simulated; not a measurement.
{"formula": "Sr2Sb2S5", "space_group": "Ima2", "property": "band gap", "method": {"name": "HSE06, without phonons or spin–orbit coupling, but for the values that name the coupling", "program": "dft", "known_error": "In our tests on 150 semiconductors to which it gave 1 to 4 eV, HSE06 missed the measured gap by 0.3 eV on average, and was up to about 1 eV too narrow in ionic ones."}, "notes": ["The change that spin–orbit coupling makes to the gap is from HSE06 made self-consistent with it.", "In our tests on 16 gaps under 4 eV, HSE06 with the coupling was 0.2 eV narrower than measured on average, and it can be 1 eV narrower in an ionic crystal.", "Coordinates of k are in the reciprocal axes of the conventional cell."], "structure": {"cell": {"a": 17.607, "b": 7.479, "c": 7.547}, "sites": [["Sr", "8c", 0.1124, 0.0017, 0], ["Sb", "4a", 0, 0, 0.4792], ["Sb", "4b", 0.25, 0.4989, 0.0554], ["S", "4b", 0.25, 0.7038, 0.4336], ["S", "8c", 0.0305, 0.7245, 0.208], ["S", "8c", 0.1462, 0.1292, 0.3766]], "relaxed_in": "r²SCAN+rVV10", "starting_structure": "a calculated one from the Alexandria database"}, "values": {"band_gap_eV": 1.14, "gap_type": "indirect", "valence_top_at": "Γ", "conduction_bottom_at": "zone-boundary point k = (1, 0, 0)", "least_direct_gap_eV": 1.24, "least_direct_gap_at": "Γ", "band_gap_with_spin_orbit_eV": 1.08, "gap_type_with_spin_orbit": "indirect, but nearly direct", "least_direct_gap_with_spin_orbit_eV": 1.09}, "ground_state": {"method": "r²SCAN+rVV10", "program": "dft", "energy_above_hull_meV_per_atom": 115, "band_gap_eV": 0.86, "band_gap_with_spin_orbit_eV": 0.8, "magnetic_order": "none"}, "notes_on_the_results": {"notes": ["The remaining notes are on the crystal's structure and ground state.", "Another structure of this formula, one built by analogy with a form of Ca₂Sb₂S₅, in space group P2_1/c, lies 113 meV per atom below the crystal."]}, "run_times": {"this_property": ["HSE06 single point with band energies (18 atoms, 32 k-points, bands at 4 k-points): 52 s on 32 vCPUs (Intel Xeon).", "HSE06 single point with band energies (18 atoms, 9 k-points, bands at 3 k-points): 27 s on 16 vCPUs (Intel Xeon).", "HSE06+SOC single point with band energies (18 atoms, 9 k-points, bands at 3 k-points): 5.6 min on 32 vCPUs (Intel Xeon).", "Together these used 3.6 vCPU-hours."]}}